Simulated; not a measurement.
{"material": "amorphous Si₅₀S₅₀", "nominal_atomic_percent": {"S": 50.0, "Si": 50.0}, "how_its_cells_were_made": "A learned potential (a NEP) cooled 6 melts of about 100 atoms (starting temperature 1200 K) at 0.7 K/ps, under 0.3 GPa, and another, PET-MAD, annealed them. VASP, in r²SCAN+rVV10 without spin, then relaxed each glass's atoms and volume at 0 K. The melts were cooled under a load, which was chosen to bring six trial glasses near their measured densities. So fast a quench leaves more disorder than a real glass has, and the composition may really crystallise or unmix.", "cell": "Number 5 of 6. One cell's values scatter about the glass's.", "atoms_in_the_cell": {"S": 50, "Si": 50}, "structure": {"method": "A learned potential's quench, last relaxed in r²SCAN+rVV10 by our DFT code.", "cubic_cell_side_angstrom": 13.826, "positions_angstrom": {"S": [[0.94, 6.58, 13.46], [5.06, 6.7, 6.86], [9.78, 2.35, 13.62], [7.38, 12.85, 5.2], [7.39, 13.56, 12.65], [8.47, 11.95, 1.86], [2.79, 9.05, 10.83], [13.02, 11.77, 3.65], [7.11, 1.03, 2.25], [11.03, 4.38, 2.07], [9.63, 9.88, 12.09], [7.77, 4.71, 1.72], [3.97, 13.28, 4.58], [2.74, 10.18, 0.11], [12.61, 2.64, 7.3], [1.34, 3.06, 0.82], [13.13, 6.4, 10.42], [11.46, 13.43, 8.41], [9.59, 2.6, 8.71], [4.47, 13.42, 7.81], [6.86, 3.76, 12.56], [4.71, 2.99, 1.55], [12.62, 3.75, 12.38], [10.21, 3.75, 5.34], [9.23, 6.95, 4.51], [7.91, 13.63, 9.08], [4.25, 9.98, 2.98], [8.43, 5.48, 7.48], [7.41, 9.47, 5.96], [10.26, 11.08, 6.02], [1.01, 1.27, 9.23], [11.92, 6.29, 6.87], [4.95, 5.39, 3.95], [6.06, 10.34, 11.98], [9.42, 5.93, 12.67], [4.64, 6.05, 0.52], [2.0, 2.95, 6.07], [4.06, 13.18, 11.27], [10.57, 9.48, 2.8], [1.8, 6.17, 5.2], [5.71, 8.86, 8.97], [0.85, 11.52, 9.59], [9.99, 0.62, 4.16], [0.7, 13.0, 12.71], [7.26, 2.26, 6.1], [11.06, 13.06, 11.59], [5.06, 12.43, 0.74], [13.15, 2.05, 3.59], [2.16, 8.96, 7.75], [9.74, 8.58, 8.53]], "Si": [[4.42, 12.08, 9.44], [2.25, 10.27, 2.21], [9.64, 0.56, 8.03], [8.65, 0.61, 5.88], [10.01, 5.72, 6.06], [12.57, 1.68, 9.33], [12.06, 10.14, 6.75], [11.54, 9.71, 9.05], [0.91, 10.8, 13.09], [8.29, 13.46, 3.36], [13.69, 13.57, 0.88], [2.71, 10.45, 9.18], [0.41, 6.42, 1.74], [11.09, 7.64, 3.77], [8.65, 4.19, 13.68], [12.66, 10.34, 0.14], [8.37, 11.57, 9.22], [0.84, 8.12, 5.07], [12.98, 5.85, 12.5], [11.46, 8.89, 12.58], [13.81, 11.42, 5.77], [8.8, 3.46, 6.93], [2.02, 10.06, 5.93], [3.06, 12.47, 6.43], [0.67, 8.56, 2.78], [10.34, 11.22, 10.53], [3.86, 6.83, 5.09], [1.44, 2.5, 4.05], [1.07, 12.41, 2.59], [11.15, 6.81, 13.57], [2.04, 0.17, 4.05], [13.42, 2.01, 1.45], [11.66, 3.17, 0.4], [3.94, 9.19, 4.98], [7.03, 13.24, 0.9], [3.89, 4.87, 2.16], [12.41, 8.0, 5.68], [5.57, 8.8, 6.8], [8.86, 10.18, 7.37], [5.99, 4.39, 0.57], [12.26, 12.48, 13.23], [11.88, 6.34, 1.93], [5.6, 12.36, 12.51], [6.29, 10.73, 9.87], [0.63, 1.69, 7.22], [0.94, 13.51, 6.08], [12.6, 9.94, 2.41], [12.78, 8.5, 10.65], [0.83, 9.86, 10.98], [1.62, 4.42, 2.52]]}}, "density": {"method": "The volume that VASP's r²SCAN+rVV10 gave after the learned potential's quench.", "known_error": "It was about 4% under the measured density in 32 chalcogenide glasses and films.", "g_per_cm3": 1.89}, "thermal_conductivity": {"method": "Calculated by the harmonic theory of Allen and Feldman, in r²SCAN+rVV10 without spin, by our plane-wave PAW DFT code. That relaxed the cell's atoms again at its volume, to 0.003 eV/Å, and found its force constants by perturbation theory, at 300 eV and Γ. They were interpolated to 4×4×4 wavevectors, with the long-ranged forces of the Born charges. A mode's diffusivity sums its couplings to the others by the heat flux, and we gave that sum's delta function a Gaussian's standard deviation of 0.86 meV, which is four spacings of the lower half of the modes. The modes have Bose–Einstein statistics, and the structure is frozen at every temperature. Anharmonicity, the long free paths of sound waves, any electrons' heat and a film's interfaces are left out.", "known_error": "It usually reads low, and it failed its check on changes. For about 35 chalcogenide glasses and films at room temperature, it gave a median of about 0.75 of the measured value, and 0.6 to 1.15 for eight in ten. Most bulk selenides read about 0.7, as did Ge₂Sb₂Te₅, the best-measured film, while one laboratory's films and two Te-rich glasses mostly read high. It followed the changes among bulk Ge–Ga–Se glasses, but among like tellurides it did worse than assuming none. Other temperatures are unchecked, and many such glasses soften or crystallise below 600 K.", "at_300_k_w_per_m_k": 0.32, "along_x_y_and_z_at_300_k_w_per_m_k": [0.303, 0.316, 0.342], "by_temperature_w_per_m_k": {"100 K": 0.216, "150 K": 0.264, "200 K": 0.292, "250 K": 0.309, "300 K": 0.32, "400 K": 0.333, "500 K": 0.34, "600 K": 0.344}}, "dielectric_response": {"method": "Perturbation theory in r²SCAN+rVV10 by our DFT code, on one shifted k-point, with the ions' part from the harmonic modes at Γ. One soft mode can dominate that part in a cell.", "known_error": "These weren't checked against measurements, and defect levels in a quenched cell's gap can inflate them. In 99 chalcogenide cells the electronic constant was a median 6% above that of a method in VASP, and the static one 9%.", "electronic_dielectric_constant": 5.29, "static_dielectric_constant": 7.49, "mean_born_charges_e": {"S": -1.39, "Si": 1.39}}, "run_times": ["r²SCAN+rVV10 relaxation, perturbation theory with a field and Allen–Feldman sums in our DFT code (100 atoms): 423 s on 16 vCPUs (AMD EPYC)."]}